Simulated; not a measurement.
{"step": "Ti(CH3)Cl3* → Ti(CH3)Cl2* + Cl*", "face": "C54-TiSi₂(111)", "about": "Part of a network of reactions for the thermal atomic layer deposition of TiSi2 on itself. The slab was cut from the crystal at rev-vdW-DF2's lattice (a = 4.805, b = 8.267, c = 8.541 Å), and is 6.9 Å thick, with its lowest 42% of atoms held and Si outermost. In rev-vdW-DF2 it had the lowest surface energy of 26 endings of 9 low-index faces that aren't polar, each in its smallest cell, at chemical potentials midway between those of the film's equilibria with its two neighbouring solids. In rev-vdW-DF2's tests of this slab with Cl, CO and an adatom, a finer k-mesh than the energies' moved an energy of adsorption by up to 0.01 eV (1.1%), a wider cell (where the site was the same) by 0.006 eV (0.5%), and more held layers by 0.04 eV (3.5%), where the percentages are of those energies' mean size. The film is taken to be this form of the crystal, though it may grow in another, or be amorphous.", "method": "Plane-wave PAW DFT in our DFT code. rev-vdW-DF2 made the structures and vibrations, from starts that learned potentials proposed, and r²SCAN+rVV10, optB88-vdW and RPBE are single points on those structures. optB88-vdW is close kin to rev-vdW-DF2, so their agreement shows little, and RPBE has no dispersion, so it binds large fragments too weakly. A star marks what is adsorbed. Each fragment is alone in its cell on a clean face, where a film that grows is crowded and rough. Energies are electronic, with no zero-point energy unless they say so. The slab is Ti24Si48, with its lowest 30 atoms held, in a cell of 1.36 nm² by 25 Å, with a dipole correction. Its k-mesh is 2×2 shifted for structures and 3×3 for energies, which are extrapolated from a Gaussian smearing of 0.2 eV. Each energy had a search for lower electronic states. rev-vdW-DF2's also tested for a magnet, and the other methods have spin only where it found one. Wavenumbers are with the slab held still, so by the reduced mass the stretch of a bond to one of its atoms is too low, by up to about half where that atom is much the lighter. Reactants and products are each at their lowest found, and apart, from runs that aren't among those timed here. For a metal complex that any cycle doses, a whole silane, H2, O2, O3 and N2O, that is only among the forms in which it lands from the gas. Free molecules and solids were relaxed in rev-vdW-DF2 too, in cells and meshes of their own, and each method has one cutoff for them and the slab. Atoms count as bonded within 1.22 times the sum of their covalent radii plus 0.1 Å, and hollows of different stacking aren't told apart.", "search": "The learned potential PET-MAD began 18 scans and 40 guesses with the bonds half made, and refined the lowest, which it also tried at 24 other places. Another learned potential climbed from 32 copies of the lowest tops. DFT tried 4 of the lowest paths, and a lower one may exist. Moves between sites and conformers are taken to be faster than the step. One calculator jumped between all these structures, which is the likely cause of any warning on its trajectory's energy.", "known_errors": ["Against 15 barriers of small molecules on Ru, Rh, Ir and NiAl, derived from measurements (three are those of functionals that match molecular beams, one of them RPBE), the mean absolute error was 0.41 eV (46% of the mean size) in rev-vdW-DF2, 0.50 (55%) in r²SCAN+rVV10, 0.35 (39%) in optB88-vdW and 0.16 (18%) in RPBE. On average rev-vdW-DF2 put the 7 from the gas 0.56 eV (77%) too low, the 5 splittings on the surface 0.29 eV (31%) too low and the 3 recombinations 0.28 eV (22%) too high. In rev-vdW-DF2, 29 differences between them of over 0.2 eV (0.87 on average) were 58% off, and 86% had the right sign. So rev-vdW-DF2 missed our pass mark (0.2 eV and 25%, with differences under 50% off and 85% right in sign). RPBE met it. Trends between faces are barely tested. No measured case had a halogen, a precursor or a large ligand, or was on Mo or a silicide.", "In all 26 whole reactions that were checked against tabulated enthalpies (of metal halides, carbonyls and RuO₄), all four methods put the way from the gaseous precursor to the film too far uphill, by a mean 1.6 to 1.9 eV a molecule (47% to 57% of the mean size). Their spread doesn't show this error, and how it's shared among the steps is unknown.", "A random 162 steps were searched again on PET-MAD alone, about three times as hard and from another seed. In rev-vdW-DF2 its top was over 0.1 eV lower (about 14% of a typical barrier) in 24, and that much higher in 11. Only 10 of the lower ones were converged saddles that lead to the products, and those were at most 0.5 eV lower.", "As a test of the program alone, VASP made r²SCAN+rVV10 single points on the same structures for 1099 steps of smaller fragments without spin. Its barriers differed from our DFT code's by a mean 0.004 eV (0.6% of their mean size), and by at most 0.03."], "outcome": "The top is a saddle that was converged on DFT's forces, with a negative curvature along its mode. DFT relaxations from its two sides gave the structures before and after it. Those could stop at 0.05 eV/Å, so either may be a shelf and no true minimum.", "top_above_the_reactants_eV": {"rev-vdW-DF2": 0.78, "r²SCAN+rVV10": 0.8, "optB88-vdW": 0.8, "RPBE": 0.89, "range": "0.11 eV, 13% of their mean size (0.02 eV without RPBE)"}, "top_above_the_free_molecule_eV": {"rev-vdW-DF2": -0.32, "r²SCAN+rVV10": -0.29, "optB88-vdW": -0.34, "RPBE": 0.98, "range": "1.32 eV, 274% of their mean size (0.05 eV without RPBE)", "signs": "differ, but only by RPBE's"}, "reaction_energy_eV": {"rev-vdW-DF2": 0.23, "r²SCAN+rVV10": 0.28, "optB88-vdW": 0.36, "RPBE": 0.51, "range": "0.28 eV, 81% of their mean size (0.13 eV without RPBE)", "signs": "agree"}, "rates": {"about": "By transition-state theory, at kT/h over the highest in free energy of the top and the two sides, with no tunnelling, diffusion or count of equivalent paths. Where two fragments meet, a constant is per site, and is to be multiplied by both coverages. The adsorbate's atoms vibrate harmonically on a rigid slab, with imaginary modes and those under 50 cm⁻¹ raised to that, which understates the entropy of what is loosely bound.", "°C": [200, 300, 400], "forward": {"rev-vdW-DF2_zero_point_change_to_the_top_eV": -0.03, "rev-vdW-DF2_prefactor_over_the_top_at_300_°C_per_s": "5.9e+12", "log10_rate_constant_per_s": {"rev-vdW-DF2": [4.7, 6.2, 7.2], "r²SCAN+rVV10": [4.6, 6.1, 7.1], "optB88-vdW": [4.5, 6.0, 7.0], "RPBE": [3.6, 5.2, 6.4], "range": [1.1, 1.0, 0.8], "range_without_RPBE": [0.2, 0.2, 0.2]}}, "backward": {"rev-vdW-DF2_zero_point_change_to_the_top_eV": -0.01, "rev-vdW-DF2_prefactor_over_the_top_at_300_°C_per_s": "5.2e+12", "log10_rate_constant_per_s": {"rev-vdW-DF2": [6.9, 8.0, 8.7], "r²SCAN+rVV10": [7.3, 8.3, 8.9], "optB88-vdW": [8.1, 8.9, 9.5], "RPBE": [8.8, 9.5, 10.0], "range": [1.9, 1.5, 1.3], "range_without_RPBE": [1.2, 0.9, 0.8]}}, "from_the_gas": {"about": "Of an ideal gas that is trapped at every collision, and then either leaves or takes this step, on 15 sites a nm².", "collisions_per_site_and_s_at_10_Pa": [6200.0, 5600.0, 5200.0], "log10_chance_per_collision": {"rev-vdW-DF2": [-2.3, -2.7, -3.0], "r²SCAN+rVV10": [-2.7, -3.0, -3.2], "optB88-vdW": [-2.1, -2.6, -2.8], "RPBE": [-16.2, -14.1, -12.7], "range": [14.1, 11.5, 9.9], "range_without_RPBE": [0.6, 0.4, 0.4]}}}, "in_rev-vdW-DF2": {"apart": {"Ti(CH3)Cl3*": "Ti to 3 Si and 1 Ti; C to 1 Si; Cl to 1 Si", "Ti(CH3)Cl2*": "Ti to 4 Si and 2 Ti; C to 1 Si; Cl to 1 Ti", "Cl*": "Cl to 1 Si and 1 Ti"}, "along_the_path": {"before": {"eV_against_the_top_on_the_structures_mesh": -0.69, "parting_Ti1–Cl7_Å": 2.41, "bonded": "Ti to 2 Si and 1 Ti; C to 1 Si; Cl to 1 Ti (×2)"}, "top": {"eV_against_the_top_on_the_structures_mesh": 0.0, "parting_Ti1–Cl7_Å": 3.34, "bonded": "Ti to 2 Si and 1 Ti; C to 1 Si; Cl to 1 Si and 1 Ti"}, "after": {"eV_against_the_top_on_the_structures_mesh": -0.16, "parting_Ti1–Cl7_Å": 4.03, "bonded": "Ti to 2 Si; C to 1 Si; Cl to 1 Si and 1 Ti"}}, "at_the_top": {"bonds_to_the_slab_Å": {"Ti1–Si(s)": [2.47, 2.63], "Ti1–Ti(s)": [3.32], "C2–Si(s)": [2.09], "Cl7–Si(s)": [2.37], "Cl7–Ti(s)": [2.69]}, "own_bonds_Å": {"Ti1–C2": 2.33, "C2–H3": 1.1, "C2–H4": 1.12, "C2–H5": 1.1, "Ti1–Cl6": 2.24, "Ti1–Cl8": 2.23}, "bader_charge_e": -0.78, "bader_charges_e": {"Ti1": 1.58, "C2": -0.66, "H3": 0.06, "H4": 0.01, "H5": 0.07, "Cl6": -0.58, "Cl7": -0.67, "Cl8": -0.57}, "work_function_eV": {"clean": 4.68, "with_it": 4.82}, "d_band_centre_of_the_bonded_atoms_when_clean_eV": 1.13, "largest_move_of_a_slab_atom_Å": 0.19, "wavenumbers_cm-1": "71i 40 54 69 82 98 109 132 160 194 210 212 262 376 381 420 587 682 1209 1345 1379 2808 2967 3046", "structure_Å": "Ti1 0.00 0.00 1.63; C2 2.23 0.24 2.24; H3 2.42 1.27 2.58; H4 1.68 -0.30 3.04; H5 3.19 -0.31 2.19; Cl6 -1.33 -1.48 2.64; Cl7 1.77 -2.83 1.46; Cl8 -0.55 1.98 2.51; Ti(s) 0.88 -1.94 -0.92; Si(s) -0.20 0.38 -0.81; Si(s) 2.16 0.25 0.15; Si(s) 2.79 -3.50 -0.58"}}, "run_times": ["a search for a fragment's poses with the learned potential PET-MAD (80 atoms): 758 s on 16 vCPUs (AMD EPYC).", "a search for a step's saddles with the learned potential PET-MAD (80 atoms): 1,288 s on 16 vCPUs (AMD EPYC).", "rev-vdW-DF2 search for a saddle and its ends in our DFT code, with the learned potential PET-MAD choosing the steps, 2 runs (80 atoms): 737 to 1,096 s each on 16 vCPUs (AMD EPYC).", "rev-vdW-DF2 relaxation of a slab in our DFT code (72 atoms): 25 s on 16 vCPUs (AMD EPYC).", "rev-vdW-DF2 single point on a slab in our DFT code, with a search for lower electronic states, 3 runs (72 to 80 atoms): 14 to 327 s each on 16 vCPUs (AMD EPYC).", "r²SCAN+rVV10 single point on a slab in our DFT code, with a search for lower electronic states, 2 runs (72 to 80 atoms): 85 to 194 s each on 16 vCPUs (AMD EPYC).", "optB88-vdW single point on a slab in our DFT code, with a search for lower electronic states, 2 runs (72 to 80 atoms): 27 to 48 s each on 16 vCPUs (AMD EPYC).", "RPBE single point on a slab in our DFT code, with a search for lower electronic states, 2 runs (72 to 80 atoms): 19 to 51 s each on 16 vCPUs (AMD EPYC).", "searches for saddles and their ends with a learned potential, and not DFT (80 atoms): 38 s on one shared H100.", "rev-vdW-DF2 force constants of an adsorbate by finite differences in our DFT code, 2 runs (80 atoms): 283 to 436 s each on 16 vCPUs (AMD EPYC)."]}